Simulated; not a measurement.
{"formula": "Sc2Ni2In", "space_group": "P4/mbm", "property": "Bader charges", "method": {"name": "r²SCAN, with Bader's analysis of the density", "program": "our DFT code", "known_error": "In our tests on over 100 crystals, our DFT code's and VASP's mean charges of an element differed by 0.01 e in the median, and by about 0.3 e at most, in perchlorates, where our DFT code's match a calculation with all the electrons."}, "notes": ["A Bader charge is not an oxidation state: in a salt it's usually smaller, and in an alloy it also counts how the atoms share the space.", "Our own script averages the atoms' charges, and gives any maximum of the density on a bond between two like atoms of a non-metal or metalloid to those atoms.", "Electrons between the atoms, as in an electride, count as an atom's unless the density has a maximum there.", "The remaining notes are on the crystal's structure and ground state.", "A real form can lie above another if it is made at high pressure or temperature. DFT can also misrank two forms, as r²SCAN puts rutile above anatase, and hcp Co above bcc."], "caution": "The crystal's structure or ground state is in some doubt; see the notes after the results.", "structure": {"cell": {"a": 7.143, "c": 3.31}, "sites": [["Sc", "4g", 0.1706, 0.6706, 0], ["Ni", "4h", 0.3773, 0.8773, 0.5], ["In", "2b", 0, 0, 0.5]], "relaxed_in": "r²SCAN", "starting_structure": "a calculated one from the Materials Project"}, "values": {"mean_charges_e": {"Sc": 1.51, "Ni": -1.21, "In": -0.61}, "mean_basin_volumes_Å3": {"Sc": 11.0, "Ni": 18.9, "In": 24.5}}, "ground_state": {"method": "r²SCAN", "program": "our DFT code", "energy_above_hull_meV_per_atom": 14, "magnetic_order": "none"}, "notes_on_the_results": {"notes": ["The remaining notes are on the crystal's structure and ground state.", "Another structure of this formula, one built by analogy with a form of Lu₂Ni₂In, in space group Cmmm, lies 9 meV per atom below the crystal."]}, "run_times": {"this_property": ["Our DFT code, r²SCAN single point with Bader charges (10 atoms, 500 k-points): 42 s on 4 vCPUs (AMD EPYC)."]}}